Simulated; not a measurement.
{"formula": "BaPu(BO3)2", "space_group": "R-3", "property": "magnetic ordering temperature, exchange couplings and magnons", "method": {"name": "r²SCAN+U (U = 1 eV on Pu) fit to collinear orders' energies, with a classical Monte Carlo", "program": "The DFT code and UppASD 6.0.2", "known_error": "Our tests had too few crystals with such spins to give its error."}, "notes": ["These values belong to the calculated collinear order, which may well not be the real one, and another order would have others.", "The couplings are from the energies of collinear orders, with the relaxed crystal held. 14 runs were made, in cells of up to 40 atoms. The k-meshes have 18 to 49 points.", "The Curie–Weiss temperature is much rougher than an ordering temperature, and can have the wrong sign where couplings compete.", "With the same couplings, quantum spins S would have mean-field and Curie–Weiss temperatures (S + 1)/S times as large as these classical ones.", "With a U the couplings and magnons may still be too strong. Classical spins order too low, which can hide that in the temperature.", "The remaining notes are on the crystal's structure and ground state.", "r²SCAN+U can choose the wrong magnetic order, or give one to a crystal that really has none."], "caution": "Some of these results are doubtful; see the notes after them.", "values": {"curie_temperature_K": null}, "structure": {"cell": {"a": 5.262, "c": 17.959}, "sites": [["Ba", "3a", 0, 0, 0], ["Pu", "3b", 0, 0, 0.5], ["B", "6c", 0, 0, 0.241], ["O", "18f", 0.0458, 0.4432, 0.9089]], "relaxed_in": "r²SCAN+U (U = 1 eV on Pu)", "starting_structure": "a calculated one from the Alexandria database"}, "ground_state": {"method": "r²SCAN+U", "program": "dft", "energy_above_hull_meV_per_atom": 57, "magnetic_order": "ferromagnetic", "kind_of_order_is_decided_in_this_method": false}, "notes_on_the_results": {"notes": ["Because of the f moments of Pu, none of the figures below is given as a value.", "They are fitted to E = −Σ J e·e over pairs of unit vectors, so a positive J favours parallel spins. There are 4 couplings, out to 9.1 Å, which take in those of longer bonds. Of the couplings, 1 is too small to tell from none, and taken as none. The fit misses the energies by 0.00 meV per spin, where those energies span 2.3 meV per spin. The spins are Pu 4.0 μB, by the orders' net moments. Spin–orbit coupling is left out, and the functional describes the f moments of Pu badly, so what follows may be far from the truth.", "The chief couplings in meV, each with the first atom's number of such neighbours: Pu–Pu +0.56 (6 at 5.26 Å), 0.00 (6 at 8.53 Å), 0.00 (6 at 9.11 Å).", "All of one atom's couplings add up to: Pu +3.38 meV.", "In the model this order is stable against every small turn, so no spiral, canting or other order lies lower.", "In a classical Monte Carlo (UppASD) it orders at 7.0 K, against 13 K in mean field. In one direction its order has next to no stiffness, since its layers or chains are hardly coupled or since couplings cancel, and a lone layer or chain of such spins never quite orders. So the Monte Carlo's figure is only an estimate: the temperature at which the order spreads across the finite sample that was simulated, or across one of its layers. Whether and where the real crystal orders would depend on its anisotropy and on quantum fluctuations, which are left out. The Curie–Weiss temperature is +13 K for these classical spins.", "Magnons, by UppASD's linear spin-wave theory without anisotropy: their band is 2.5 meV wide, and the stiffness D of ħω = Dq² is 2.6 meV Å², the geometric mean of three principal values that run from 0.12 to 12. That is an exchange stiffness A of 0.03 pJ/m.", "The remaining notes are on the crystal's structure and ground state.", "The ground state's moments on plutonium are the spins alone, without the orbital moments that spin–orbit coupling brings. The real moments on plutonium, and their order, may be quite different, or they may vanish.", "The magnetic order is undecided, since the lowest states are too close to rank with confidence."]}, "run_times": {"this_property": ["r²SCAN+U single point, 12 runs (spin-polarised): from 11 s (20 atoms, 40 k-points) to 76 s (40 atoms, 18 k-points) on 16 vCPUs, summing to 5.8 min.", "r²SCAN+U single point, 2 runs (20 atoms, 49 k-points, spin-polarised): 16 to 20 s each on 4 vCPUs (AMD EPYC).", "UppASD, classical Heisenberg Monte Carlo temperature scan with the model's ground state and spin waves (1 spin and 9 couplings per cell, supercells of some thousands of spins): 28 s on 16 vCPUs (AMD EPYC).", "Together these used 1.7 vCPU-hours."]}}